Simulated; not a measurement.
{"step": "Si2Cl6* → 2 SiCl3*", "covered_by": "Si*, 18 in the cell, or 11.8 a nm²", "face": "TaSi₂(10-12)", "about": "Part of a network of reactions for the thermal atomic layer deposition of TaSi2 on itself. The slab was cut from the crystal at rev-vdW-DF2's lattice (a = 4.800, c = 6.586 Å), and is 7.6 Å thick, with its lowest 52% of atoms held and Si outermost. In rev-vdW-DF2 it had the lowest surface energy of 24 endings of 6 low-index faces that aren't polar, each in its smallest cell, at chemical potentials midway between those of the film's equilibria with its two neighbouring solids. In rev-vdW-DF2's tests of this slab with Cl, CO and an adatom, a finer k-mesh than the energies' moved an energy of adsorption by up to 0.009 eV (0.6%), a wider cell (where the site was the same) by 0.01 eV (0.7%), and more held layers by 0.06 eV (3.8%), where the percentages are of those energies' mean size.", "method": "Plane-wave PAW DFT in our DFT code. rev-vdW-DF2 made the structures and vibrations, from starts that learned potentials proposed, and r²SCAN+rVV10, optB88-vdW and RPBE are single points on those structures. optB88-vdW is close kin to rev-vdW-DF2, so their agreement shows little. RPBE has no dispersion, so it binds large fragments too weakly, to the slab and to each other. A star marks what is adsorbed. Energies are electronic, with no zero-point energy unless they say so. PET-MAD ran with D3 dispersion. The slab is Ta27Si60, with its lowest 45 atoms held, in a cell of 1.53 nm² by 27.5 Å, with a dipole correction. Its k-mesh is 2×2 shifted for structures and 3×3 shifted for energies, which are extrapolated from a Gaussian smearing of 0.2 eV. Each energy had a search for lower electronic states. rev-vdW-DF2's also tested for a magnet, and the other methods have spin only where it found one. In a bond or a structure the slab's atoms are marked (s) and the layer's (l), and z is from the slab's highest atom under the layer alone. Atoms count as bonded within 1.22 times the sum of their covalent radii plus 0.1 Å, and hollows of different stacking aren't told apart. Wavenumbers are with the slab held still, so by the reduced mass the stretch of a bond to one of its atoms is too low, by up to about half where that atom is much the lighter. The layer is held still too, so the stretch of a heavy atom's bond to one of its light atoms can be several times too low. The layer serves as the surface. Its atoms stay near their places in the lowest arrangement found in which all touch the slab, and none of the slab's moves by over about 1.8 Å. Each energy is taken against that layer alone. Whatever the equation names is added to the whole layer. Whether such a layer would form, or last at a process's temperature, isn't tested here. Each reactant and product is at its lowest found, in a cell of its own with the whole layer. But Si2Cl6* was sought by landing the free molecule, so a lower form may lie behind a barrier. A path may pass through such a form, and the values still count from the given one.", "the_layer_alone_in_rev-vdW-DF2": {"copies_by_their_bonds": {"Si to 1 Si and 1 Ta": 5, "Si to 3 Si and 1 Ta": 4, "Si to 2 Si and 2 Ta": 4, "Si to 1 Si": 2, "Si to 4 Si and 2 Ta": 1, "Si to 1 Si and 2 Ta": 1, "no bond to the slab": 1}, "contacts_of_bonding_length_between_copies": {"Si–Si": 20}, "it_rebuilds_the_face": "It moves atoms of the slab by up to about 1.6 Å."}, "search": "The learned potential PET-MAD began 36 scans and 80 guesses with the bonds half made, and refined the lowest. DFT tried 2 of its lowest paths, and a lower one may exist. Moves between sites are taken to be faster than the step.", "known_errors": ["Against 15 barriers of small molecules on Ru, Rh, Ir and NiAl, derived from measurements (three are those of functionals that match molecular beams, one of them RPBE), the mean absolute error was 0.41 eV (46% of the mean size) in rev-vdW-DF2, 0.50 (55%) in r²SCAN+rVV10, 0.35 (39%) in optB88-vdW and 0.16 (18%) in RPBE. On average rev-vdW-DF2 put the 7 from the gas 0.56 eV (77%) too low, the 5 splittings on the surface 0.29 eV (31%) too low and the 3 recombinations 0.28 eV (22%) too high. In rev-vdW-DF2, 29 differences between them of over 0.2 eV (0.87 on average) were 58% off, and 86% had the right sign. So rev-vdW-DF2 missed our pass mark (0.2 eV and 25%, with differences under 50% off and 85% right in sign). RPBE met it. Trends between faces are barely tested. No measured case had a halogen, a precursor or a large ligand, or was on Mo or a silicide.", "That check is of clean faces. Among spectators only two values were checked, water's binding among O on Ru and CO's barrier to burning among O on Rh (with 0.44 of a layer, against the measured 0.5), and the mean absolute error was 0.18 eV (20% of the mean size) in rev-vdW-DF2, 0.33 (37%) in r²SCAN+rVV10, 0.18 (21%) in optB88-vdW and 0.27 (30%) in RPBE. These are too few for a pass.", "A lower arrangement may exist. A fragment that is no step's reactant has seldom had such a start.", "Of 161 random states and tops on covered faces, a search twice as long from another seed found one lower by over 0.1 eV for 29 (18%), by 1.12 eV at most, and only a higher one for 25. It found one for 1 of the 2 that had none.", "In 14 random cases with no spin in the narrower cells, VASP's r²SCAN+rVV10 gave the saddles' heights over their two ends within 0.008 eV of this program's on average (1.0% of their mean size), and 0.04 eV at worst."], "outcome": "The top is a saddle that was converged on DFT's forces, with a negative curvature along its mode. DFT relaxations from its two sides gave the structures before and after it. Those could stop at 0.05 eV/Å, so either may be a shelf and no true minimum.", "top_above_the_reactants_eV": {"covered": {"rev-vdW-DF2": 1.46, "r²SCAN+rVV10": 1.72, "optB88-vdW": 1.53, "RPBE": 2.35, "range": "0.89 eV, 50% of their mean size (0.26 eV without RPBE)"}, "clean": {"rev-vdW-DF2": 0.61, "r²SCAN+rVV10": 0.92, "optB88-vdW": 0.66, "RPBE": 1.25}}, "top_above_the_free_molecule_eV": {"covered": {"rev-vdW-DF2": 0.78, "r²SCAN+rVV10": 1.05, "optB88-vdW": 0.66, "RPBE": 2.86, "range": "2.20 eV, 164% of their mean size (0.39 eV without RPBE)", "signs": "agree"}, "clean": {"rev-vdW-DF2": 0.09, "r²SCAN+rVV10": 0.37, "optB88-vdW": -0.01, "RPBE": 1.67}}, "rise_of_the_top_from_the_clean_face_eV": {"rev-vdW-DF2": 0.7, "r²SCAN+rVV10": 0.68, "optB88-vdW": 0.66, "RPBE": 1.19, "range": "0.53 eV, 66% of their mean size (0.04 eV without RPBE)", "signs": "agree"}, "rates": {"about": "By transition-state theory, at kT/h over the highest in free energy of the top and the two sides, with no tunnelling, diffusion or count of equivalent paths. Where two fragments meet, a constant is per site, and is to be multiplied by both coverages. The adsorbate's atoms vibrate harmonically on a rigid slab, with imaginary modes and those under 50 cm⁻¹ raised to that, which understates the entropy of what is loosely bound. They leave out the layer's own vibrations and the entropy of its arrangements. The products apart have no energy here, so no rise to them is counted.", "°C": [200, 300, 400], "forward": {"rev-vdW-DF2_zero_point_change_to_the_top_eV": -0.05, "rev-vdW-DF2_prefactor_over_the_top_at_300_°C_per_s": "3.2e+12", "log10_rate_constant_per_s": {"rev-vdW-DF2": [-2.6, 0.1, 2.0], "r²SCAN+rVV10": [-5.3, -2.2, 0.0], "optB88-vdW": [-3.3, -0.5, 1.5], "RPBE": [-12.0, -7.7, -4.6], "range": [9.4, 7.8, 6.6], "range_without_RPBE": [2.7, 2.3, 2.0]}}, "from_the_gas": {"about": "Of an ideal gas that is trapped at every collision, and then either leaves or takes this step, on 15 sites a nm².", "collisions_per_site_and_s_at_10_Pa": [4900.0, 4500.0, 4100.0], "log10_chance_per_collision": {"rev-vdW-DF2": [-13.0, -11.4, -10.2], "r²SCAN+rVV10": [-15.9, -13.8, -12.2], "optB88-vdW": [-11.6, -10.3, -9.2], "RPBE": [-35.1, -29.6, -25.7], "range": [23.5, 19.3, 16.5], "range_without_RPBE": [4.3, 3.5, 3.0]}}}, "in_rev-vdW-DF2": {"apart": {"Si2Cl6*": "no bond to the slab"}, "along_the_path": {"before": {"eV_against_the_top_on_the_structures_mesh": -1.38, "parting_Si2–Si5_Å": 2.36, "bonded": "no bond to the slab"}, "top": {"eV_against_the_top_on_the_structures_mesh": 0.0, "parting_Si2–Si5_Å": 3.71, "bonded": "Si to 1 Si"}, "after": {"eV_against_the_top_on_the_structures_mesh": -1.68, "parting_Si2–Si5_Å": 5.47, "bonded": "Si to 1 Si (×2)"}}, "at_the_top": {"bonds_to_the_slab_Å": {"Si2–Si(l)": [2.42]}, "own_bonds_Å": {"Cl1–Si2": 2.07, "Si2–Cl3": 2.09, "Si2–Cl4": 2.06, "Si5–Cl6": 2.12, "Si5–Cl7": 2.23, "Si5–Cl8": 2.16}, "bader_charge_e": -0.71, "bader_charges_e": {"Cl1": -0.72, "Si2": 2.03, "Cl3": -0.73, "Cl4": -0.72, "Si5": 1.57, "Cl6": -0.72, "Cl7": -0.71, "Cl8": -0.72}, "work_function_eV": {"the_layer_alone": 4.92, "with_it": 5.5}, "wavenumbers_cm-1": "51i 34 36 47 53 57 66 83 84 103 108 118 138 163 172 187 209 261 300 398 435 449 496 537", "structure_Å": "Cl1 0.00 0.00 3.34; Si2 -1.65 -0.78 2.36; Cl3 -1.25 -2.82 2.59; Cl4 -3.33 -0.37 3.47; Si5 -1.14 2.89 2.58; Cl6 -2.17 2.76 4.43; Cl7 -2.49 4.38 1.62; Cl8 0.51 4.12 3.23; Si(l) -2.14 -0.50 0.00"}}, "notes": ["Si2Cl6* is taken as it lands from the gas, with no full bond from its Si to the slab. A form with one may be much lower, and may be the one in which it lands on another face.", "In RPBE the reactant lies above the free molecule at this structure, so barriers and rates from that state mean little there."], "run_times": ["a search for a fragment's layers with the learned potential PET-MAD (120 atoms): 3,167 s on 16 vCPUs (AMD EPYC).", "anneals by molecular dynamics, and relaxations with a learned potential, and not DFT (105 atoms): 94 s on one shared H100.", "relaxations with a learned potential, and not DFT (105 atoms): 2 s on one shared H100.", "rev-vdW-DF2 relaxation of a slab in our DFT code, 4 runs (105 atoms): 73 to 184 s each on 16 vCPUs (AMD EPYC).", "rev-vdW-DF2 single point on a slab in our DFT code, with a search for lower electronic states, 4 runs (105 to 113 atoms): 32 to 571 s each on 16 vCPUs (AMD EPYC, Intel Xeon).", "a search for a fragment's poses with the learned potential PET-MAD (113 atoms): 1,378 s on 16 vCPUs (Intel Xeon).", "a search for a step's saddles with the learned potential PET-MAD (113 atoms): 5,430 s on 16 vCPUs (Intel Xeon).", "rev-vdW-DF2 search for a saddle and its ends in our DFT code, with the learned potential PET-MAD choosing the steps (113 atoms): 2,137 s on 16 vCPUs (Intel Xeon).", "r²SCAN+rVV10 single point on a slab in our DFT code, with a search for lower electronic states, 2 runs (105 to 113 atoms): 313 to 628 s each on 16 vCPUs (AMD EPYC, Intel Xeon).", "optB88-vdW single point on a slab in our DFT code, with a search for lower electronic states, 2 runs (105 to 113 atoms): 74 to 161 s each on 16 vCPUs (AMD EPYC, Intel Xeon).", "RPBE single point on a slab in our DFT code, with a search for lower electronic states, 2 runs (105 to 113 atoms): 79 to 100 s each on 16 vCPUs (AMD EPYC, Intel Xeon).", "rev-vdW-DF2 force constants of an adsorbate by finite differences in our DFT code, 2 runs (113 atoms): 516 to 869 s each on 16 vCPUs (AMD EPYC, Intel Xeon)."]}